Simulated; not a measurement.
{"formula": "YAuOSe", "space_group": "P2_1", "property": "orbital make-up of the electronic states", "method": {"name": "r²SCAN, with Löwdin's projections of the states", "program": "our DFT code", "known_error": "In our tests on 61 crystals, our DFT code and VASP agreed within 0.05 eV on a centre and 1 point on a share nine times in ten, but another choice of orbitals often changes a share by 10 to 60% of itself, and typically moves a centre by 0.1 eV, or by 0.3 for an early metal's d and 0.7 for a metal's p."}, "notes": ["Our DFT code projects the states on free atoms' orbitals, made orthogonal by Löwdin's method, and our own script averages over energy, so counts and shares are approximate.", "A shell's centre is the mean energy of the middle 80% of its filled states, over all its element's atoms, and its marks are the means around their 10% and 90% points. Its count includes its share of the bonds, so a formally empty shell has one too.", "What a shell has below the lowest energy that is counted, as in the 2s bands of N, O and F, is left out, so its count can be short.", "Energies are from the valence-band top, and states are counted down to −12 eV. A shell may have gaps between its marks, so its centre is a mean and needn't be a level. Weight in a distant band can pull a mark far out, and the centre too.", "The shares of the highest filled and the lowest empty state are means over any states that are degenerate with them. Those within 0.3 eV can differ, since a flatter band nearby can outweigh that state.", "The d shell of Y is wide enough to take in part of the neighbours' states, so its weight in the filled states can be too high.", "These states are calculated without spin–orbit coupling, which would split Au 5d and Se 4p.", "The remaining notes are on the crystal's structure and ground state.", "In our tests on compounds of Rh, Ir, Pd, Pt or Au with oxygen or a halogen, the gap in r²SCAN was typically 30 to 50% narrower than HSE06's, which may itself be too wide.", "With spin–orbit coupling a gap in r²SCAN is usually too narrow, so it needn't be nearer the real one than the gap without."], "caution": "Some of these results are doubtful; see the notes after them.", "structure": {"cell": {"a": 5.708, "b": 5.704, "c": 11.06, "beta": 95.07}, "sites": [["Y", "2a", 0.0143, -0.0029, 0.0936], ["Y", "2a", 0.4845, 0, 0.9063], ["Au", "2a", 0.007, 0.0523, 0.7247], ["Au", "2a", 0.3221, 0.308, 0.5083], ["O", "2a", 0.2498, 0.2464, 0.004], ["O", "2a", 0.2503, 0.747, 0.9993], ["Se", "2a", 0.2959, 0.2563, 0.2912], ["Se", "2a", 0.3122, 0.351, 0.7252]], "relaxed_in": "r²SCAN", "starting_structure": "a calculated one from the Open Quantum Materials Database"}, "values": {"filled_shells": {"Y 4d": {"electrons_per_atom": 1.3, "centre_eV": -3.89, "lower_mark_eV": -5.1, "upper_mark_eV": -1.4}, "Au 5d": {"electrons_per_atom": 9.6, "centre_eV": -3.1, "lower_mark_eV": -4.8, "upper_mark_eV": -1.6}, "O 2p": {"electrons_per_atom": 4.9, "centre_eV": -3.89, "lower_mark_eV": -4.9, "upper_mark_eV": -2.7}, "Se 4p": {"electrons_per_atom": 4.6, "centre_eV": -2.63, "lower_mark_eV": -5.5, "upper_mark_eV": -0.7}}, "shares_within_0.3_eV_of_the_valence_band_top_percent": {"Se 4p": 68, "Au 5d": 20, "Y 4d": 7, "O 2p": 2, "the rest": 3}, "shares_within_0.3_eV_of_the_conduction_band_bottom_percent": {"Y 4d": 40, "Se 4p": 9, "Au 5d": 4, "O 2p": 2, "the rest": 45}, "shares_of_the_highest_filled_state_percent": {"Se 4p": 71, "Au 5d": 19, "Y 4d": 5, "O 2p": 3, "the rest": 2}, "shares_of_the_lowest_empty_state_percent": {"Y 4d": 45, "Se 4p": 5, "Au 5d": 3, "O 2p": 1, "the rest": 46}}, "ground_state": {"method": "r²SCAN", "program": "our DFT code", "energy_above_hull_meV_per_atom": 86, "magnetic_order": "none"}, "notes_on_the_results": {"notes": ["The rest of the states lies in shells that aren't named, such as most elements' outer s, or in no orbital, as between the atoms. At the conduction-band bottom it is so large that the named shells are a poor description. Most metals' empty p shells aren't projected on, so their neighbours' counts and shares take in part of that weight."]}, "run_times": {"this_property": ["Our DFT code, r²SCAN single point with density of states (16 atoms, 75 k-points, 500-point k-mesh for the density of states): 74 s on 16 vCPUs (AMD EPYC)."]}}